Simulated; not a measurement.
{"fragment": "RhCl", "formula": "RhCl", "covered_by": "O*, 10 in the cell, or 9.9 a nm²", "face": "Rh(111)", "about": "Part of a network of reactions for the thermal atomic layer deposition of Rh on itself. The slab was cut from the crystal at rev-vdW-DF2's lattice (a = 3.811 Å), and is 6.6 Å thick, with its lowest 50% of atoms held. In rev-vdW-DF2's tests of this slab with Cl, CO and an adatom, a finer k-mesh than the energies' moved an energy of adsorption by up to 0.01 eV (0.6%), a wider cell (where the site was the same) by 0.04 eV (2.1%), and more held layers by 0.06 eV (3.0%), where the percentages are of those energies' mean size. The clean slab has no moment in rev-vdW-DF2, but r²SCAN+rVV10 has a magnetic state that is 3 meV an atom lower, which isn't used.", "method": "Plane-wave PAW DFT in our DFT code. rev-vdW-DF2 made the structures and vibrations, from starts that learned potentials proposed, and r²SCAN+rVV10, optB88-vdW and RPBE are single points on those structures. optB88-vdW is close kin to rev-vdW-DF2, so their agreement shows little. RPBE has no dispersion, so it binds large fragments too weakly, to the slab and to each other. A star marks what is adsorbed. Energies are electronic, with no zero-point energy unless they say so. PET-MAD ran with D3 dispersion. The slab is Rh64, with its lowest 32 atoms held, in a cell of 1.01 nm² by 22.5 Å, with a dipole correction. Its k-mesh is 2×2 shifted for structures and 3×3 shifted for energies, which are extrapolated from a Gaussian smearing of 0.2 eV. Each energy had a search for lower electronic states. rev-vdW-DF2's also tested for a magnet, and the other methods have spin only where it found one. In a bond or a structure the slab's atoms are marked (s) and the layer's (l), and z is from the slab's highest atom under the layer alone. Atoms count as bonded within 1.22 times the sum of their covalent radii plus 0.1 Å, and hollows of different stacking aren't told apart. Wavenumbers are with the slab held still, so by the reduced mass the stretch of a bond to one of its atoms is too low, by up to about half where that atom is much the lighter. The layer is held still too, so the stretch of a heavy atom's bond to one of its light atoms can be several times too low. The layer's copies are spectators, and whatever the equation names is added to them. Every structure has that same count, which stay whole on the slab but are arranged anew, and its energy is taken against the layer alone, as its own search arranged it, which needn't be the lowest way. What is added can squeeze the spectators into the rest of a small cell, which can cost more than on a wide face at this coverage. Only a metal atom that is added, bare or in a complex, may bond to spectators, and not if one of its ligands is their like. Any other bond to one counts as another species, and so as another step. Whether such a layer would form, or last at a process's temperature, isn't tested here.", "the_layer_alone_in_rev-vdW-DF2": {"copies_by_their_bonds": {"O to 3 Rh": 10}}, "known_errors": ["Against 9 binding energies of H, O and small molecules on Ru, Rh and Ir, derived from measurements, the mean absolute error was 0.33 eV (29% of the mean size) in rev-vdW-DF2, 0.49 (43%) in r²SCAN+rVV10, 0.33 (29%) in optB88-vdW and 0.29 (25%) in RPBE. In rev-vdW-DF2, all of them were too strong. RPBE's error is mostly that of NH₃ and two alkanes, which it binds too weakly or not at all. In rev-vdW-DF2, 7 differences between them of over 0.2 eV (0.61 on average) were 25% off, and 100% had the right sign. So rev-vdW-DF2 missed our pass mark (0.2 eV and 25%, with differences under 50% off and 85% right in sign). Trends between faces are barely tested. No measured case had a halogen, a precursor or a large ligand, or was on Mo or a compound.", "In all 26 whole reactions that were checked against tabulated enthalpies (of metal halides, carbonyls and RuO₄), all four methods put the way from the gaseous precursor to the film too far uphill, by a mean 1.6 to 1.9 eV a molecule (47% to 57% of the mean size). Their spread doesn't show this error, and how it's shared among the steps is unknown.", "That check is of clean faces. Among spectators only two values were checked, water's binding among O on Ru and CO's barrier to burning among O on Rh (with 0.44 of a layer, against the measured 0.5), and the mean absolute error was 0.18 eV (20% of the mean size) in rev-vdW-DF2, 0.33 (37%) in r²SCAN+rVV10, 0.18 (21%) in optB88-vdW and 0.27 (30%) in RPBE. These are too few for a pass.", "A lower arrangement may exist. A fragment that is no step's reactant has seldom had such a start.", "Of 161 random states and tops on covered faces, a search twice as long from another seed found one lower by over 0.1 eV for 29 (18%), by 1.12 eV at most, and only a higher one for 25. It found one for 1 of the 2 that had none.", "In 14 random cases with no spin in the narrower cells, VASP's r²SCAN+rVV10 gave the saddles' heights over their two ends within 0.008 eV of this program's on average (1.0% of their mean size), and 0.04 eV at worst."], "search": "The learned potential PET-MAD relaxed 56 starts, and then 64 changes to the lowest. Another learned potential relaxed the lowest again. DFT relaxed 3 of the proposed structures.", "reaction": "Rh(solid) + HCl(g) → RhCl* + 0.5 H2(g)", "its_energy_eV": {"covered": {"rev-vdW-DF2": 1.0, "r²SCAN+rVV10": 0.87, "optB88-vdW": 0.87, "RPBE": 1.44, "range": "0.57 eV, 55% of their mean size (0.13 eV without RPBE)", "signs": "agree"}, "clean": {"rev-vdW-DF2": 0.24, "r²SCAN+rVV10": 0.11, "optB88-vdW": 0.12, "RPBE": 0.54}}, "rise_from_the_clean_face_eV": {"rev-vdW-DF2": 0.77, "r²SCAN+rVV10": 0.76, "optB88-vdW": 0.75, "RPBE": 0.91, "range": "0.16 eV, 20% of their mean size (0.02 eV without RPBE)", "signs": "agree"}, "in_rev-vdW-DF2": {"bonded": "Rh to 3 Rh; Cl to 1 Rh; Rh to a spectator's O", "bonded_on_the_clean_face": "Rh to 3 Rh; Cl to 1 Rh", "bonds_to_the_slab_Å": {"Rh1–Rh(s)": [2.42, 2.73, 2.8], "Cl2–Rh(s)": [2.43]}, "own_bonds_Å": {"Rh1–Cl2": 2.32}, "bader_charge_e": 0.17, "bader_charges_e": {"Rh1": 0.54, "Cl2": -0.37}, "work_function_eV": {"the_layer_alone": 6.58, "with_it": 6.1}, "wavenumbers_cm-1": "75 106 157 195 202 283", "to_the_nearest_spectators_Å": ["Rh1–O(l) 1.92", "Rh1–O(l) 3.07", "Cl2–O(l) 3.54"], "structure_Å": "Rh1 0.00 0.00 1.87; Cl2 -0.50 2.24 2.23; Rh(s) -0.44 -1.87 -0.16; Rh(s) -1.73 0.50 -0.18; Rh(s) 0.90 0.54 -0.31; Rh(s) -0.47 2.80 -0.14; O(l) 0.65 -1.77 1.49; O(l) -2.96 -0.29 1.12; O(l) -3.10 4.38 1.10"}, "run_times": ["a search for a fragment's layers with the learned potential PET-MAD (84 atoms): 712 s on 16 vCPUs (AMD EPYC).", "anneals by molecular dynamics, and relaxations with a learned potential, and not DFT (74 atoms): 93 s on one shared H100.", "relaxations with a learned potential, and not DFT, 2 runs (74 to 76 atoms): 1 to 2 s each on one shared H100.", "rev-vdW-DF2 relaxation of a slab in our DFT code, 8 runs (74 to 76 atoms): 32 to 184 s each on 16 vCPUs (AMD EPYC, Intel Xeon).", "rev-vdW-DF2 single point on a slab in our DFT code, with a search for lower electronic states, 3 runs (74 to 76 atoms): 22 to 529 s each on 16 vCPUs (AMD EPYC, Intel Xeon).", "a search for a fragment's poses with the learned potential PET-MAD (66 atoms): 78 s on 16 vCPUs (AMD EPYC).", "a search for a fragment's poses among spectators with the learned potential PET-MAD (76 atoms): 298 s on 16 vCPUs (AMD EPYC).", "r²SCAN+rVV10 single point on a slab in our DFT code, with a search for lower electronic states, 2 runs (74 to 76 atoms): 106 to 472 s each on 16 vCPUs (AMD EPYC, Intel Xeon).", "optB88-vdW single point on a slab in our DFT code, with a search for lower electronic states, 2 runs (74 to 76 atoms): 52 to 59 s each on 16 vCPUs (AMD EPYC, Intel Xeon).", "RPBE single point on a slab in our DFT code, with a search for lower electronic states, 2 runs (74 to 76 atoms): 31 to 33 s each on 16 vCPUs (AMD EPYC).", "rev-vdW-DF2 force constants of an adsorbate by finite differences in our DFT code (76 atoms): 214 s on 16 vCPUs (AMD EPYC)."]}